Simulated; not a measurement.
{"formula": "CaHf7O15", "space_group": "P-1", "property": "electric field gradients and quadrupole couplings", "method": {"name": "r²SCAN", "program": "dft", "known_error": "In our tests on 74 crystals, 83 quadrupole couplings of various elements lay typically 10% from the measured ones, and within 25% four times in five, though small ones can be far off."}, "notes": ["The gradients are for atoms at rest. Vzz is the tensor's principal value of largest size. A coupling is the size of eQVzz/h, for the isotope's tabulated quadrupole moment Q (Stone, IAEA, INDC(NDS)-0833, 2021). A site's number counts its element's sites in the structure's order.", "Spin–orbit coupling is left out, which can move the gradients at and beside Hf. In our tests it moved some heavy elements' by next to nothing, and Bi's in Bi₂Se₃ by over half.", "The remaining notes are on the crystal's structure and ground state.", "The gap in r²SCAN is typically 20 to 30% too narrow, by our tests."], "caution": "Some of these results are doubtful; see the notes after them.", "values": {"sites": {"Ca": {"Vzz_1e21_V_per_m2": -3.04, "asymmetry": 0.6, "isotope": "43Ca", "quadrupole_coupling_size_MHz": 2.99, "highest_NQR_line_MHz": 0.618}, "Hf1": {"Vzz_1e21_V_per_m2": 19.1, "asymmetry": 0.83, "isotope": "177Hf", "quadrupole_coupling_size_MHz": 1555, "highest_NQR_line_MHz": 309}, "Hf2": {"Vzz_1e21_V_per_m2": 13.2, "asymmetry": 0.91, "isotope": "177Hf", "quadrupole_coupling_size_MHz": 1073, "highest_NQR_line_MHz": 210}, "Hf3": {"Vzz_1e21_V_per_m2": -28.3, "asymmetry": 0.58, "isotope": "177Hf", "quadrupole_coupling_size_MHz": 2309, "highest_NQR_line_MHz": 478}, "Hf4": {"Vzz_1e21_V_per_m2": -18.3, "asymmetry": 0.69, "isotope": "177Hf", "quadrupole_coupling_size_MHz": 1488, "highest_NQR_line_MHz": 303}, "Hf5": {"Vzz_1e21_V_per_m2": -9.89, "asymmetry": 0.84, "isotope": "177Hf", "quadrupole_coupling_size_MHz": 806, "highest_NQR_line_MHz": 160}, "Hf6": {"Vzz_1e21_V_per_m2": -21.8, "asymmetry": 0.67, "isotope": "177Hf", "quadrupole_coupling_size_MHz": 1778, "highest_NQR_line_MHz": 363}, "Hf7": {"Vzz_1e21_V_per_m2": -36.7, "asymmetry": 0.81, "isotope": "177Hf", "quadrupole_coupling_size_MHz": 2992, "highest_NQR_line_MHz": 596}, "O1": {"Vzz_1e21_V_per_m2": 2.05, "asymmetry": 0.68, "Vzz_axis": "at 59° to its shortest bond (to Hf)", "isotope": "17O", "quadrupole_coupling_size_MHz": 1.27, "highest_NQR_line_MHz": 0.355}, "O2": {"Vzz_1e21_V_per_m2": 2.59, "asymmetry": 0.9, "Vzz_axis": "at 50° to its shortest bond (to Hf)", "isotope": "17O", "quadrupole_coupling_size_MHz": 1.61, "highest_NQR_line_MHz": 0.432}, "O3": {"Vzz_1e21_V_per_m2": 1.79, "asymmetry": 0.99, "isotope": "17O", "quadrupole_coupling_size_MHz": 1.11, "highest_NQR_line_MHz": 0.293}, "O4": {"Vzz_1e21_V_per_m2": -0.99, "asymmetry": 0.65, "Vzz_axis": "at 74° to its shortest bond (to Hf)", "isotope": "17O", "quadrupole_coupling_size_MHz": 0.613, "highest_NQR_line_MHz": 0.172}, "O5": {"Vzz_1e21_V_per_m2": 1.14, "asymmetry": 0.47, "Vzz_axis": "at 77° to its shortest bond (to Hf)", "isotope": "17O", "quadrupole_coupling_size_MHz": 0.705, "highest_NQR_line_MHz": 0.203}, "O6": {"Vzz_1e21_V_per_m2": -2.92, "asymmetry": 0.85, "Vzz_axis": "at 31° to its shortest bond (to Hf)", "isotope": "17O", "quadrupole_coupling_size_MHz": 1.81, "highest_NQR_line_MHz": 0.489}, "O7": {"Vzz_1e21_V_per_m2": -2.83, "asymmetry": 0.85, "Vzz_axis": "at 86° to its shortest bond (to Hf)", "isotope": "17O", "quadrupole_coupling_size_MHz": 1.75, "highest_NQR_line_MHz": 0.475}, "O8": {"Vzz_1e21_V_per_m2": 1.6, "asymmetry": 0.72, "Vzz_axis": "at 53° to its shortest bond (to Hf)", "isotope": "17O", "quadrupole_coupling_size_MHz": 0.993, "highest_NQR_line_MHz": 0.275}, "O9": {"Vzz_1e21_V_per_m2": -1.94, "asymmetry": 0.87, "Vzz_axis": "at 65° to its shortest bond (to Hf)", "isotope": "17O", "quadrupole_coupling_size_MHz": 1.2, "highest_NQR_line_MHz": 0.325}, "O10": {"Vzz_1e21_V_per_m2": -2.67, "asymmetry": 0.45, "Vzz_axis": "at 65° to its shortest bond (to Hf)", "isotope": "17O", "quadrupole_coupling_size_MHz": 1.65, "highest_NQR_line_MHz": 0.478}, "O11": {"Vzz_1e21_V_per_m2": -1.38, "asymmetry": 0.78, "Vzz_axis": "at 62° to its shortest bond (to Hf)", "isotope": "17O", "quadrupole_coupling_size_MHz": 0.856, "highest_NQR_line_MHz": 0.235}, "O12": {"Vzz_1e21_V_per_m2": 1.63, "asymmetry": 0.13, "Vzz_axis": "at 16° to its shortest bond (to Hf)", "isotope": "17O", "quadrupole_coupling_size_MHz": 1.01, "highest_NQR_line_MHz": 0.302}, "O13": {"Vzz_1e21_V_per_m2": -0.98, "asymmetry": 0.57, "Vzz_axis": "at 67° to its shortest bond (to Hf)", "isotope": "17O", "quadrupole_coupling_size_MHz": 0.606, "highest_NQR_line_MHz": 0.172}, "O14": {"Vzz_1e21_V_per_m2": -2.41, "asymmetry": 0.82, "Vzz_axis": "at 62° to its shortest bond (to Hf)", "isotope": "17O", "quadrupole_coupling_size_MHz": 1.49, "highest_NQR_line_MHz": 0.407}, "O15": {"Vzz_1e21_V_per_m2": 2.41, "asymmetry": 0.11, "Vzz_axis": "at 47° to its shortest bond (to Hf)", "isotope": "17O", "quadrupole_coupling_size_MHz": 1.49, "highest_NQR_line_MHz": 0.447}}}, "structure": {"cell": {"a": 7.09, "b": 7.469, "c": 10.26, "alpha": 92.96, "beta": 90.2, "gamma": 90.66}, "sites": [["Ca", "2i", 0.005, 0.2736, 0.2438], ["Hf", "2i", 0.0063, 0.234, 0.7395], ["Hf", "2i", 0.242, 0.0217, 0.99], ["Hf", "2i", 0.2412, 0.0274, 0.4768], ["Hf", "2i", 0.2528, 0.4813, 0.512], ["Hf", "2i", 0.2544, 0.4807, 0.9893], ["Hf", "2i", 0.4844, 0.2359, 0.7352], ["Hf", "2i", 0.4976, 0.7743, 0.7615], ["O", "2i", 0.027, 0.9718, 0.1184], ["O", "2i", 0.0341, 0.555, 0.1181], ["O", "2i", 0.0354, 0.9691, 0.6149], ["O", "2i", 0.0434, 0.5587, 0.3884], ["O", "2i", 0.24, 0.2495, 0.6201], ["O", "2i", 0.2478, 0.2385, 0.8635], ["O", "2i", 0.253, 0.8481, 0.3169], ["O", "2i", 0.2729, 0.2596, 0.1066], ["O", "2i", 0.2727, 0.7503, 0.9205], ["O", "2i", 0.2794, 0.2542, 0.3706], ["O", "2i", 0.2802, 0.6515, 0.6679], ["O", "2i", 0.4476, 0.9718, 0.6222], ["O", "2i", 0.4567, 0.5958, 0.4069], ["O", "2i", 0.4725, 0.5493, 0.1257], ["O", "2i", 0.4797, 0.9806, 0.126]], "relaxed_in": "r²SCAN", "starting_structure": "a calculated one from the Open Quantum Materials Database"}, "ground_state": {"method": "r²SCAN", "program": "dft", "energy_above_hull_meV_per_atom": 64, "magnetic_order": "none"}, "notes_on_the_results": {"notes": ["By Löwdin's projections, O10's p orbital along the axis of Vzz holds 1.71 electrons, and the two across it 1.65 each on average; O6's p orbital along the axis of Vzz holds 1.70 electrons, and the two across it 1.65 each on average; O7's p orbital along the axis of Vzz holds 1.71 electrons, and the two across it 1.64 each on average. These counts move charge from anions to cations, so they compare only between sites with like neighbours, and to about 0.03 electron. In our tests an imbalance of under 0.2 electron followed the gradient poorly.", "Where the asymmetry is near 1, Vzz's sign and axis say little."]}, "run_times": {"this_property": ["r²SCAN single point with electric field gradients (46 atoms, 72 k-points): 69 s on 16 vCPUs (Intel Xeon).", "r²SCAN single point (46 atoms, 72 k-points): 2.3 min on 16 vCPUs (Intel Xeon).", "Together these used 56 vCPU-minutes."]}}